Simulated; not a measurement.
{"formula": "W3Mo2Cr", "space_group": "Cmmm", "property": "orbital make-up of the electronic states", "method": {"name": "r²SCAN, with Löwdin's projections of the states", "program": "our DFT code", "known_error": "In our tests on 61 crystals, our DFT code and VASP agreed within 0.05 eV on a centre and 1 point on a share nine times in ten, but another choice of orbitals often changes a share by 10 to 60% of itself, and typically moves a centre by 0.1 eV, or by 0.3 for an early metal's d and 0.7 for a metal's p."}, "notes": ["Our DFT code projects the states on free atoms' orbitals, made orthogonal by Löwdin's method, and our own script averages over energy, so counts and shares are approximate.", "A shell's centre is the mean energy of the middle 80% of its filled states, over all its element's atoms, and its marks are the means around their 10% and 90% points. Its count includes its share of the bonds, so a formally empty shell has one too.", "Energies are from the Fermi level, and states are counted down to −17 eV. A shell may have gaps between its marks, so its centre is a mean and needn't be a level. Weight in a distant band can pull a mark far out, and the centre too.", "Densities of states are of both spins, and are converged to about 5%, except beside narrow peaks and in dips. Those at the Fermi level are averaged over about 0.1 eV, so beside a steep edge they take in its tail.", "The rest of the states lies in shells that aren't named, such as most elements' outer s, or in no orbital, as between the atoms. Most metals' empty p shells aren't projected on, so their neighbours' counts and shares take in part of that weight.", "These states are calculated without spin–orbit coupling, which would split W 5d.", "The remaining notes are on the crystal's structure and ground state.", "r²SCAN puts the magnetic metals Cr, Fe and Co too low in energy beside many of their compounds, so one that has been made can seem unstable, most of all where that element is among its competing phases."], "caution": "The crystal's structure or ground state is in some doubt; see the notes after the results.", "values": {"filled_shells": {"W 5d": {"electrons_per_atom": 4.8, "centre_eV": -3.08, "lower_mark_eV": -5.1, "upper_mark_eV": -1.3}, "Mo 4d": {"electrons_per_atom": 5.3, "centre_eV": -3.08, "lower_mark_eV": -5.2, "upper_mark_eV": -1.1}, "Cr 3d": {"electrons_per_atom": 5.2, "centre_eV": -2.23, "lower_mark_eV": -4.4, "upper_mark_eV": -0.7}}, "states_at_the_fermi_level_per_eV_per_atom": 0.46, "mean_states_per_eV_per_atom_in_ranges_from_the_fermi_level": {"−1.5 to 0 eV": 0.63, "−0.3 to 0 eV": 0.47, "0 to 0.3 eV": 0.43, "0 to 1.5 eV": 0.91}, "shares_at_the_fermi_level_percent": {"Mo 4d": 34, "W 5d": 27, "Cr 3d": 26, "the rest": 13}, "states_at_the_fermi_level_per_eV_per_atom_of_its_element": {"W 5d": 0.25, "Mo 4d": 0.47, "Cr 3d": 0.72}}, "structure": {"cell": {"a": 4.403, "b": 13.223, "c": 6.225}, "sites": [["W", "4k", 0, 0, 0.2535], ["W", "8n", 0, 0.3313, 0.2566], ["Mo", "2b", 0.5, 0, 0], ["Mo", "2c", 0.5, 0, 0.5], ["Mo", "4i", 0, 0.1669, 0], ["Cr", "4j", 0, 0.1679, 0.5]], "relaxed_in": "r²SCAN", "starting_structure": "a calculated one from the Alexandria database"}, "ground_state": {"method": "r²SCAN", "program": "our DFT code", "energy_above_hull_meV_per_atom": 82, "magnetic_order": "ferromagnetic", "kind_of_order_is_decided_in_this_method": false}, "notes_on_the_results": {"notes": ["Within 1.5 eV of the Fermi level the density of states, per eV and atom and averaged over about 0.1 eV, is highest (1.51) at the upper end of that range. Within 1.5 eV of the Fermi level it is lowest (0.40) at +0.15 eV.", "The remaining notes are on the crystal's structure and ground state.", "The magnetic order is undecided, since the lowest states are too close to rank with confidence. DFT often gives a metal weak moments that the real one lacks, so this one's may not be real."]}, "run_times": {"this_property": ["Our DFT code, r²SCAN single point with density of states, 4 runs (24 atoms, 825-point k-mesh for the density of states, spin-polarised): from 6.3 min (144 k-points) to 18 min (432 k-points) on 16 vCPUs (Intel Xeon), summing to 45 min."]}}